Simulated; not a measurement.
{"formula": "Na2TbTmSe4", "space_group": "P2/m", "property": "relaxed structure and formation energy", "method": {"name": "r²SCAN+rVV10", "program": "our DFT code"}, "notes": ["A learned potential took the relaxation's first steps, and DFT finished it. No distortion of lower symmetry was looked for, except any that an order of spins or orbitals brings, so the crystal may be unstable against one.", "The hull is built from a list of measured and predicted phases of these elements, in the same method. Most of those were relaxed by a learned potential and then loosely by DFT, which in a few left the potential's cell as it was.", "A label such as Na1 counts that element's sites, in the structure's order.", "The formation energy is relative to bcc Na, hcp Tb (taken without spin, though weak 5d moments would lower that metal by about 20 meV per atom in r²SCAN with 4f frozen), hcp Tm (taken without spin, though weak 5d moments would lower that metal by about 25 meV per atom in r²SCAN with 4f frozen) and trigonal Se.", "Our list of phases has no other structure of this formula, so none was compared.", "Tb and Tm are calculated as trivalent, with their 4f electrons held in the core, so those moments and levels are left out. Their PAW files are pslibrary's, regenerated with an added f projector that was set by agreement with VASP.", "Holding 4f in the core leaves false steps in formation energy from one lanthanide to the next. The energy above the hull mostly cancels these steps. A frozen 4f shell overstates the lanthanides' contraction. In our r²SCAN tests against measured cells, insulators' volumes were typically 2% too large with Pr or Nd and 1 to 2% too small with Dy to Tm, against 0.5% too large with Y, La or Lu. Tm's empty 4f level may really lie below the conduction band, and narrow the gap.", "The gap in r²SCAN+rVV10 is usually too narrow, unless a real 4f level lies inside it."], "values": {"formation_energy_eV_per_atom": -1.991, "energy_above_hull_meV_per_atom": 1, "band_gap_eV": 2.18, "gap_is_direct": true, "least_direct_gap_eV": 2.18, "density_g_per_cm3": 5.77, "volume_Å3_per_atom": 24.8, "magnetic_order_without_4f_moments": "none", "dimensions_of_bonding": 3, "is_polar": false, "nearest_neighbours_Å": {"Tm–Se": 2.83, "Tb–Se": 2.86, "Na–Se": 2.98}, "neighbours": {"Na1": "6 Se at 3.01 Å [NaSe₆ octahedron, angles 86 to 94°]", "Na2": "6 Se at 2.98 Å [NaSe₆ octahedron, angles 85 to 95°]", "Tb": "6 Se at 2.86 Å [TbSe₆ octahedron]", "Tm": "6 Se at 2.83 Å [TmSe₆ octahedron]", "Se1": "1 Tm at 2.83 Å, 2 Tb at 2.86 Å and 3 Na (2 at 2.98 and 1 at 3.01 Å)", "Se2": "2 Tm at 2.83 Å, 1 Tb at 2.86 Å and 3 Na (1 at 2.98 and 2 at 3.01 Å)"}, "lowest_mixture_of_other_formulas": [{"formula": "NaTbSe2", "space_group": "R-3m", "share_of_atoms": 0.5, "formation_energy_eV_per_atom": -1.994, "structure_is_from": "the Materials Project"}, {"formula": "NaTmSe2", "space_group": "R-3m", "share_of_atoms": 0.5, "formation_energy_eV_per_atom": -1.99, "structure_is_by_analogy": true}], "energy_above_that_mixture_meV_per_atom": 1}, "structure": {"cell": {"a": 7.079, "b": 4.085, "c": 7.256, "beta": 108.96}, "sites": [["Na", "1a", 0, 0, 0], ["Na", "1e", 0.5, 0.5, 0], ["Tb", "1f", 0, 0.5, 0.5], ["Tm", "1g", 0.5, 0, 0.5], ["Se", "2m", 0.2482, 0, 0.7328], ["Se", "2n", 0.2603, 0.5, 0.2693]], "relaxed_in": "r²SCAN+rVV10", "before_relaxation": {"source": "a calculated one from the Alexandria database", "space_group": "P2/m", "cell": {"a": 7.153, "b": 4.13, "c": 7.399, "beta": 108.78}, "sites": [["Na", "1a", 0, 0, 0], ["Na", "1e", 0.5, 0.5, 0], ["Tb", "1f", 0, 0.5, 0.5], ["Tm", "1g", 0.5, 0, 0.5], ["Se", "2m", 0.2467, 0, 0.7294], ["Se", "2n", 0.2612, 0.5, 0.2725]]}}, "notes_on_the_results": {"notes": ["Through its 6 Se, Na1 shares edges with 6 Na, 4 Tb and 2 Tm, and corners with 6 Tm. Through its 6 Se, Na2 shares edges with 6 Na, 2 Tb and 4 Tm, and corners with 6 Tb. Through its 6 Se, Tb shares edges with 6 Na, 2 Tb and 4 Tm, and corners with 6 Na. Through its 6 Se, Tm shares edges with 6 Na, 4 Tb and 2 Tm, and corners with 6 Na.", "No moments survive from a start with parallel spins.", "The band gap is direct, at Γ. The conduction bands are as low at the zone-boundary point k = (0.5, 0.5, −0.5), to within 0.01 eV. Here k is in the reciprocal axes of the conventional cell."], "on_the_method": {"known_error": "On compounds with a large volume per atom in our tests, it missed measured formation enthalpies by 0.06 eV per atom and volumes by 1.7% on average. Its competing phases and elements may have used any of our builds. Put on one zero, their energies agreed within 0.13 meV per atom in nine of ten, but about one magnetic run in fifty ended in another state."}}, "run_times": {"relaxation_and_ground_state": ["The learned potential PET-OMat, first guess at the structure, which DFT may not use (8 atoms): 7 s on 4 vCPUs (AMD EPYC).", "Our DFT code, r²SCAN+rVV10 single point, 2 runs (8 atoms): 35 s (54 k-points, spin-polarised) and 38 s (200 k-points) on 4 vCPUs (Intel Xeon).", "Our DFT code, r²SCAN+rVV10 relaxation (8 atoms, 54 k-points, 5 steps): 22 s on 4 vCPUs (Intel Xeon).", "Our DFT code, r²SCAN+rVV10 single point with band energies (8 atoms, 54 k-points, bands at 114 k-points): 10 s on 16 vCPUs (Intel Xeon).", "Our DFT code, r²SCAN+rVV10 single point with band energies (8 atoms, 54 k-points, bands at 10 k-points): 15 s on 4 vCPUs (Intel Xeon).", "Together these used 10 vCPU-minutes."]}}